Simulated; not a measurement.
{"step": "CoH(PF3)4* → CoH(PF3)3* + PF3*", "covered_by": "Co*, 32 in the cell, or 20.5 a nm²", "face": "CoSi(100)", "about": "Part of a network of reactions for the thermal atomic layer deposition of CoSi on itself. The slab was cut from the crystal at rev-vdW-DF2's lattice (a = 4.419 Å), and is 7.5 Å thick, with its lowest 50% of atoms held and Co and Si outermost. In rev-vdW-DF2 it had the lowest surface energy, by only 1 to 3%, of 29 endings of 6 low-index faces that aren't polar, each in its smallest cell, at chemical potentials midway between those of the film's equilibria with its two neighbouring solids. In rev-vdW-DF2's tests of this slab with Cl, CO and an adatom, a finer k-mesh than the energies' moved an energy of adsorption by up to 0.008 eV (0.5%), a wider cell (where the site was the same) by 0.005 eV (0.3%), and more held layers by 0.01 eV (0.7%), where the percentages are of those energies' mean size. The clean slab has no moment in rev-vdW-DF2, but r²SCAN+rVV10 has a magnetic state that is 20 meV an atom lower, which isn't used.", "method": "Plane-wave PAW DFT in our DFT code. rev-vdW-DF2 made the structures and vibrations, from starts that learned potentials proposed, and r²SCAN+rVV10, optB88-vdW and RPBE are single points on those structures. optB88-vdW is close kin to rev-vdW-DF2, so their agreement shows little. RPBE has no dispersion, so it binds large fragments too weakly, to the slab and to each other. A star marks what is adsorbed. Energies are electronic, with no zero-point energy unless they say so. PET-MAD ran with D3 dispersion. The slab is Co64Si64, with its lowest 64 atoms held, in a cell of 1.56 nm² by 30 Å, with a dipole correction. Its k-mesh is 2×2 shifted for structures and 2×2 shifted for energies, which are extrapolated from a Gaussian smearing of 0.2 eV. Each energy had a search for lower electronic states. rev-vdW-DF2's also tested for a magnet, and the other methods have spin only where it found one. In a bond or a structure the slab's atoms are marked (s) and the layer's (l), and z is from the slab's highest atom under the layer alone. Atoms count as bonded within 1.22 times the sum of their covalent radii plus 0.1 Å, and hollows of different stacking aren't told apart. Wavenumbers are with the slab held still, so by the reduced mass the stretch of a bond to one of its atoms is too low, by up to about half where that atom is much the lighter. The layer is held still too, so the stretch of a heavy atom's bond to one of its light atoms can be several times too low. The layer serves as the surface. Its atoms stay near their places in the lowest arrangement found in which all touch the slab, and none of the slab's moves by over about 1.8 Å. Each energy is taken against that layer alone. Whatever the equation names is added to the whole layer. Whether such a layer would form, or last at a process's temperature, isn't tested here. Each reactant and product is at its lowest found, in a cell of its own with the whole layer. But CoH(PF3)4* was sought by landing the free molecule, so a lower form may lie behind a barrier. A path may pass through such a form, and the values still count from the given one.", "the_layer_alone_in_rev-vdW-DF2": {"copies_by_their_bonds": {"Co to 1 Co and 1 Si": 16, "Co to 2 Co and 3 Si": 8, "Co to 3 Co and 2 Si": 8}, "contacts_of_bonding_length_between_copies": {"Co–Co": 96}}, "search": "The learned potential PET-MAD began 18 scans and 40 guesses with the bonds half made, and refined the lowest. DFT tried 4 of its lowest paths, and a lower one may exist. Moves between sites are taken to be faster than the step.", "known_errors": ["Against 15 barriers of small molecules on Ru, Rh, Ir and NiAl, derived from measurements (three are those of functionals that match molecular beams, one of them RPBE), the mean absolute error was 0.41 eV (46% of the mean size) in rev-vdW-DF2, 0.50 (55%) in r²SCAN+rVV10, 0.35 (39%) in optB88-vdW and 0.16 (18%) in RPBE. On average rev-vdW-DF2 put the 7 from the gas 0.56 eV (77%) too low, the 5 splittings on the surface 0.29 eV (31%) too low and the 3 recombinations 0.28 eV (22%) too high. In rev-vdW-DF2, 29 differences between them of over 0.2 eV (0.87 on average) were 58% off, and 86% had the right sign. So rev-vdW-DF2 missed our pass mark (0.2 eV and 25%, with differences under 50% off and 85% right in sign). RPBE met it. Trends between faces are barely tested. No measured case had a halogen, a precursor or a large ligand, or was on Mo or a silicide.", "In all 26 whole reactions that were checked against tabulated enthalpies (of metal halides, carbonyls and RuO₄), all four methods put the way from the gaseous precursor to the film too far uphill, by a mean 1.6 to 1.9 eV a molecule (47% to 57% of the mean size). Their spread doesn't show this error, and how it's shared among the steps is unknown.", "That check is of clean faces. Among spectators only two values were checked, water's binding among O on Ru and CO's barrier to burning among O on Rh (with 0.44 of a layer, against the measured 0.5), and the mean absolute error was 0.18 eV (20% of the mean size) in rev-vdW-DF2, 0.33 (37%) in r²SCAN+rVV10, 0.18 (21%) in optB88-vdW and 0.27 (30%) in RPBE. These are too few for a pass.", "A lower arrangement may exist. A fragment that is no step's reactant has seldom had such a start.", "Of 161 random states and tops on covered faces, a search twice as long from another seed found one lower by over 0.1 eV for 29 (18%), by 1.12 eV at most, and only a higher one for 25. It found one for 1 of the 2 that had none.", "In 14 random cases with no spin in the narrower cells, VASP's r²SCAN+rVV10 gave the saddles' heights over their two ends within 0.008 eV of this program's on average (1.0% of their mean size), and 0.04 eV at worst."], "outcome": "On the lowest proposed path DFT couldn't converge this step's saddle, so the barrier is only an estimate, which may be too high or too low. The top is no stationary point: DFT relaxed it with its reacting coordinates held where PET-MAD's path was highest, and with springs on any other bond within the adsorbate that was about to part. Its distances from the slab were held too, as a first relaxation slid away from that point or was otherwise unsound. ", "in_rev-vdW-DF2": {"apart": {"CoH(PF3)4*": "Co to 1 Co; P to 1 Co; F to 1 Co; H to 2 Co"}, "at_the_top": {"bonds_to_the_slab_Å": {"H18–Co(l)": [1.65]}, "own_bonds_Å": {"Co1–P3": 2.12, "F2–P3": 1.58, "P3–F4": 1.58, "P3–F5": 1.6, "Co1–P7": 2.08, "F6–P7": 1.59, "P7–F8": 1.58, "P7–F9": 1.58, "Co1–P11": 2.08, "F10–P11": 1.61, "P11–F12": 1.58, "P11–F13": 1.58, "Co1–P15": 2.09, "F14–P15": 1.57, "P15–F16": 1.57, "P15–F17": 1.57, "Co1–H18": 1.65}, "bader_charge_e": -0.42, "bader_charges_e": {"Co1": 0.07, "F2": -0.79, "P3": 2.31, "F4": -0.82, "F5": -0.82, "F6": -0.82, "P7": 2.35, "F8": -0.79, "F9": -0.82, "F10": -0.82, "P11": 2.3, "F12": -0.81, "F13": -0.79, "F14": -0.78, "P15": 2.41, "F16": -0.79, "F17": -0.79}, "work_function_eV": {"the_layer_alone": 5.01, "with_it": 4.89}, "moment_of_the_cell_μB": {"the_layer_alone": 54.99, "with_it": 53.85}, "wavenumbers_cm-1": "21i 12 19 30 33 37 43 53 57 63 68 75 91 97 98 130 162 175 186 190 206 208 212 213 275 314 331 332 334 352 357 359 364 376 385 412 474 485 487 497 666 705 745 771 786 793 801 808 809 814 854 859 868 1390"}}, "notes": ["CoH(PF3)4* is bound differently on the clean face (no bond to the slab), so the two faces' values are of unlike states.", "CoH(PF3)4* is taken as it lands from the gas, with no full bond from its Co to the slab. A form with one may be much lower, and may be the one in which it lands on another face.", "The clean face's top is no saddle.", "Past the top further bonds part, to give Co(PF3)3* + PF3* + H*, so the path doesn't end at the equation's products.", "In RPBE the reactant lies above the free molecule at this structure, so barriers and rates from that state mean little there."], "doubts": ["Some of these results are doubtful; see the notes after them."], "notes_on_the_results": {"doubts": ["CoH(PF3)4* has a moment, but r²SCAN+rVV10 would make the whole slab a magnet. So that method ran without spin, and its energy includes rev-vdW-DF2's change with spin, of -6.34 eV.", "CoH(PF3)4* has a moment in RPBE that differs from rev-vdW-DF2's by over 2 μB, so that energy may include the slab's own magnetism.", "On PET-MAD 16 of 112 starts of CoH(PF3)4* broke up, so it may split as it lands. Its state is only the lowest that stayed whole.", "The top has a moment, but r²SCAN+rVV10 would make the whole slab a magnet. So that method ran without spin, and its energy includes rev-vdW-DF2's change with spin, of -6.12 eV.", "The top has a moment in RPBE that differs from rev-vdW-DF2's by over 2 μB, so that energy may include the slab's own magnetism.", "The layer alone has a moment, but r²SCAN+rVV10 would make the whole slab a magnet. So that method ran without spin, and its energy includes rev-vdW-DF2's change with spin, of -6.51 eV."]}, "run_times": ["a search for a fragment's layers with the learned potential PET-MAD (165 atoms): 9,446 s on 16 vCPUs (AMD EPYC).", "anneals by molecular dynamics, and relaxations with a learned potential, and not DFT (160 atoms): 124 s on one shared H100.", "relaxations with a learned potential, and not DFT (160 atoms): 2 s on one shared H100.", "rev-vdW-DF2 relaxation of a slab in our DFT code, 4 runs (160 atoms): 483 to 549 s each on 16 vCPUs (AMD EPYC).", "rev-vdW-DF2 single point on a slab in our DFT code, with a search for lower electronic states, 6 runs (160 to 178 atoms): 92 to 1,567 s each on 16 vCPUs (AMD EPYC, Intel Xeon).", "a search for a fragment's poses with the learned potential PET-MAD (178 atoms): 3,350 s on 16 vCPUs (AMD EPYC).", "a search for a step's saddles with the learned potential PET-MAD (178 atoms): 4,520 s on 16 vCPUs (Intel Xeon).", "rev-vdW-DF2 search for a saddle and its ends in our DFT code, with the learned potential PET-MAD choosing the steps (178 atoms): 38,016 s on 16 vCPUs (Intel Xeon).", "r²SCAN+rVV10 single point on a slab in our DFT code, with a search for lower electronic states, 2 runs (160 to 178 atoms): 490 to 572 s each on 16 vCPUs (AMD EPYC, Intel Xeon).", "optB88-vdW single point on a slab in our DFT code, with a search for lower electronic states, 2 runs (160 to 178 atoms): 1,539 to 2,169 s each on 16 vCPUs (AMD EPYC, Intel Xeon).", "RPBE single point on a slab in our DFT code, with a search for lower electronic states, 2 runs (160 to 178 atoms): 1,068 to 1,555 s each on 16 vCPUs (AMD EPYC, Intel Xeon).", "rev-vdW-DF2 relaxation of a held top in our DFT code, with the learned potential PET-MAD choosing the steps (178 atoms): 668 s on 16 vCPUs (Intel Xeon).", "rev-vdW-DF2 force constants of an adsorbate by finite differences in our DFT code, 3 runs (178 atoms): 3,396 to 7,856 s each on 16 vCPUs (Intel Xeon)."]}